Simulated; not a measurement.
{"formula": "AgSnVO5", "space_group": "C2/c", "property": "large polarons", "method": {"name": "r²SCAN, by Fröhlich's model and Feynman's solution of it, from the band masses, the Born charges and the vibrations at Γ", "program": "dft", "known_error": "In our tests on six simple semiconductors and halides, the electrons' coupling lay within 20% of the value that follows from measurements in five (listed by Devreese, arXiv:cond-mat/0004497) and was half of it in CuCl (whose measured phonon we took from memory), and holes, edges of d or f bands and compounds of Pb, Bi or Po weren't tested."}, "notes": ["Spin–orbit coupling is left out. Where an edge is made of the levels of Sn, other than s levels, it can change that carrier's mass severalfold, and the other values change with the mass.", "Masses are in electron masses, at the polar phonons' energy from each band edge, and α is the Fröhlich coupling. The model leaves out short-range forces, which can trap a carrier whatever its α.", "Here k is in the reciprocal vectors of the cell that is given.", "The remaining notes are on the crystal's structure and ground state.", "r²SCAN puts Cu's and Ag's filled d levels too high, so such a compound's gap is typically 0.8 to 1.5 eV too narrow, and can close."], "caution": "Some of these results are doubtful; see the notes after them.", "structure": {"cell": {"a": 7.106, "b": 9.016, "c": 7.356, "beta": 113.69}, "sites": [["Ag", "4e", 0, 0.3307, 0.25], ["Sn", "4a", 0, 0, 0], ["V", "4e", 0, 0.6734, 0.25], ["O", "4e", 0, 0.0801, 0.25], ["O", "8f", 0.0937, 0.2123, 0.6206], ["O", "8f", 0.1925, 0.4366, 0.9112]], "relaxed_in": "r²SCAN", "starting_structure": "a calculated one from the Alexandria database"}, "values": {"electron_frohlich_coupling": null, "electron_polaron_binding_meV": null, "electron_polaron_mass_m_e": null, "hole_frohlich_coupling": null, "hole_polaron_binding_meV": null, "hole_polaron_mass_m_e": null, "mean_longitudinal_polar_phonon_meV": null}, "ground_state": {"method": "r²SCAN", "program": "dft", "energy_above_hull_meV_per_atom": 33, "magnetic_order": "none"}, "notes_on_the_results": {"notes": ["A vibration at Γ is imaginary, at 40i cm⁻¹, so the crystal would distort. That vibration's kinetic energy is 72% O, 15% Ag and 14% V.", "ε∞ is 4.41. What follows is for the undistorted crystal, and leaves out any vibration that stays imaginary with the long wave's own field. By the others, 1/ε∞ − 1/ε₀, as a mean over directions, is 0.144. The longitudinal polar modes that screen most lie between 21 and 113 meV. One mean stands for them only roughly. Of all this, only ε∞ counts as a value.", "Electrons, at the zone-boundary point k = (0, 1, 0): the conductivity mass is 1.3, and α uses ⟨√m⟩² = 1.3. Summed over the polar modes, α is 2.97, and with a mean phonon of 49 meV the length √(ħ/2mω) is 7.8 Å. The polaron is bound by 152 meV, and its mass is 2.4. None of these numbers for the electrons counts as a value, since the crystal would distort.", "Holes, at the zone-boundary point k = (0.5, 0.5, −0.5): the conductivity mass is 4.8, and α uses ⟨√m⟩² = 6.5. Summed over the polar modes, α is 6.76, and with a mean phonon of 48 meV the length √(ħ/2mω) is 3.5 Å. The polaron is bound by 374 meV, and its mass is 100. With the band's anisotropy, the coupling is taken to add to the polaron's mass as α = 7.49 would in a round band. By direction and band, the masses run from about 3.2 to 24 or more, so one mass stands for them only roughly. The polaron's binding and mass are unsure, since so strongly coupled a carrier may well trap itself and hop, which a large polaron's model doesn't describe. None of these numbers for the holes counts as a value, since the crystal would distort."]}, "run_times": {"this_property": ["r²SCAN DFPT Γ-point phonons, permittivity and Born charges with their ground state (16 atoms, 84 k-points, further k-points of its own for the field's response): 1.9 min on 16 vCPUs (Intel Xeon).", "r²SCAN single point with band energies, 2 runs (16 atoms, 45 k-points): 7 s (bands at 105 k-points) and 23 s (bands at 189 k-points) on 16 vCPUs (Intel Xeon).", "Together these used 38 vCPU-minutes."]}}